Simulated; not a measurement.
{"title": "A matched pair for the selective deposition of HfO₂: Hf(NMe₂)₄, with aniline as the inhibitor, on TiSi₂(001) and on HfO₂", "precursor": "Hf(NMe₂)₄ [tetrakis(dimethylamido)hafnium]", "inhibitor": "aniline", "co-reactant": "H₂O [water]", "series": ["Selective deposition: Hf(NMe₂)₄ [tetrakis(dimethylamido)hafnium], after aniline, on two surfaces. The first is each member in turn, and the second is amorphous HfO₂ with 6.7 OH per nm²", "Selective deposition: Hf(NMe₂)₄ [tetrakis(dimethylamido)hafnium], after each inhibitor, on two surfaces. The first is bare C54-TiSi₂(001), and the second is amorphous HfO₂ with 6.7 OH per nm²"], "method": "Plane-wave PAW DFT, on periodic slabs. Learned potentials quenched any glass and proposed the poses and paths, and r²SCAN+rVV10 refined the lowest, so it gives the structures, bond lengths and charges. The other functionals' energies are single points on those structures, with hybrids only where the slab has a gap. A lower pose or path may exist, and only a few sorts of first reaction were searched. On a layer those were up to three sorts at what is left of the surface, and one attack on the inhibitor.", "known_errors": "Such calculations failed our test of whether they predict a measured selectivity. A kinetic rule, which we fixed beforehand, turned their energies into a call of growth on one surface, on the other, or with no selectivity. It was right for 22 of 50 published cases (44%), where always saying “no selectivity” is right for 25. Of the 25 selective cases it got 6 and had 3 backwards, and it called 9 of the other 25 selective. Where all the functionals agreed it was right for 19 of 38. On 24 further cases it got 11, as does that same guess. This tests the slabs, the energies and that rule together, and says nothing of any one energy's accuracy. The simpler comparisons of rates that are given here weren't tested themselves, and neither they nor the methods' agreement should be read as a forecast of whether or where a film grows. Each surface is one small, ideal patch, which is taken to stay as it is. A rate is that of the most reactive site that was found, however scarce, so a face with few such sites can seem as reactive as one with many. Steps, grain boundaries, dirt, later reactions, the precursor's decomposition in the gas and the growth of nuclei are left out, so a ratio of first steps' rates isn't a film's selectivity. This method's transition states missed our check against measurements: r²SCAN+rVV10 put 18 of 19, mostly of small molecules on silicon and metals, lower against the gas than experiments do, and was off by 0.38 eV on average (76% of their mean size, or 3.7 decades in a rate at 250 °C), and rev-vdW-DF2 by 0.30 eV (59%). A second check judged r²SCAN+rVV10's mean errors by pass marks that we fixed beforehand. Its measurements are mostly of small molecules, and its desorptions mostly of weakly bound ones, near 200 K. The 55 free-energy barriers to desorption from metals were 22% off, mostly too high, which passes, but is no better than guessing one value for all (rev-vdW-DF2 was 30% off, mostly too low, and misses). Without Au and Ag r²SCAN+rVV10's error is 32%, which would miss. The 31 on bare oxides and graphite were 18% off, which passes (rev-vdW-DF2 was 29% off, and misses). The 20 prefactors of desorption were 1.5 decades off, mostly too high, which only just passes, but is no better than guessing one value for all. The 16 free-energy barriers to a first reaction on metals were 26% off, mostly too low, which misses (rev-vdW-DF2 was 26% off, mostly too low, and misses). The 14 free-energy barriers to a layer's decomposition on metals were 51% off, mostly too high, which misses, and is no better than guessing one value for all (rev-vdW-DF2 was 50% off, and misses). The worst was four times too high, in a perfect layer that left its fragments no free site, and 3 more layers gave no value. The 10 chances that a precursor reacts at a collision were 4.2 decades off, too high in 8, which misses, and is no better than guessing one value for all (rev-vdW-DF2 was 4.0 decades off, too high in 8, and misses). About half of those references are our estimates from the dose that saturates a face, whereas the calculation is for its best site. The 12 chances that H₂ or CH₄ reacts at a collision with a metal were 1.6 decades off, too high in 12, which passes (rev-vdW-DF2 was 1.0 decades off, too high in 10, and passes). The 43 full layers' densities were 27% off, which misses. On metals the outcome was right for 42 of 43 molecules that react on heating, and 18 of 27 that leave whole, which misses. Another 5 of its slowest cases hadn't ended. No rate was checked for a precursor of Mo, Ru or Hf, on a native oxide, or for any precursor on a layer. The TiSi₂(001) slab isn't in its lowest form. The values here count from the slab as it was prepared, unless they say otherwise. We didn't test whether a state has taken a lower form.", "definitions": "Energies are electronic ones, in eV, with no zero-point term. A binding energy, a top and a reaction energy count from the surface and the molecule apart, and are negative where they lie lower. A reaction's top is its highest saddle, or what stands in for one, and its products may lie higher still. Its barrier is that top above the whole molecule's bound state, as it's given. No barrier was searched between that state and the gas or a path's start, so the desorption barrier is taken as the binding's size. A reaction's values are those of the site where its path was followed, and its product may lie lower at another. A table of the fastest reaction's rates takes each method's own fastest at each temperature. But on a layer each reaction's way in from the gas was followed too, and gives the top where it's the harder step. A layer's loss counts from the intact layer, with any co-reactant apart. It's that of one of the better-held molecules, so a weaker one may go sooner, and the last ones later. A method that has no value for it is given r²SCAN+rVV10's in the fates. Those and the uptakes are a freshly dosed layer's, before any co-reactant. A star marks what is bound to the surface, and ·H a molecule or ligand that has taken up a hydrogen.", "rates": {"about": "Rates are by transition-state theory, from each named method's energies on r²SCAN+rVV10's structures, with a value for each temperature. The spread is the range of the methods' logarithms. rev-vdW-DF2 and optB88-vdW are close kin, so their agreement shows little. Gases are ideal, with their translation, rigid rotation, symmetry number and spin. Calculated vibrations are r²SCAN+rVV10's harmonic ones, of the whole molecule and of the surface's light atoms that it engages. A small imaginary one counts as real, and any under 50 cm⁻¹ is raised to that. Estimated vibrations come from a rule of ours, which turns a gas's rigid motions into soft vibrations and is fitted to calculated ones, so their prefactors are only typical ones. On 919 calculated states, most of them outside that fit, it misses the free energy's thermal part by 12% on average (about 13-fold in a rate at 280 °C), and by far more with bulky ligands, so it's shifted to match a like calculated state where there is one. For a bulky precursor that is bonded or reacting on an insulator's layer, that shift instead comes from fits of ours to how tightly its structure is held, made on about 4,000 calculated states. With each face left out in turn, they miss those states' thermal part by 5% on average (about threefold in a rate at 250 °C). They're less sure in the most crowded states, and at a top that is no saddle. On a conductor's layer the same fits are used, and are less sure, since they were made on insulators. They're corrected there by half of their mean miss on the clean face, for that precursor or else for others. Every site is taken to cover 0.2 nm², to match the calculated one, to ignore its neighbours and to trap each molecule that strikes it while it's empty. Desorption follows from that by detailed balance. “At once” marks a constant over kT/h, about 10¹³ s⁻¹, where this theory fails and no spread is given. A reaction's rate is how fast an unreacted site is converted for good, if that were its only reaction. A product can fall back until its by-product leaves, or until a further step uses it up, which is assumed to take a second. Only the time that a site spends unreacted is counted, so a rate can exceed that step's. A layer's group that leaves as a molecule counts as lost only once it's in the gas. An H atom that splits off an arriving molecule on a metal is assumed not to return. The rate includes the wait for a molecule, so it can't exceed the collisions, and methods that all reach that limit may still differ on the barrier. Tunnelling, other conformers and a weakly bound molecule's free gliding are left out, so the spread isn't the whole error. These are single steps on an ideal face, and not rates of growth.", "celsius": [150, 250, 350], "pressures_Pa": {"precursor": 10, "inhibitor": 100, "co-reactant": 100}}, "surfaces": {"TiSi₂(001)": {"is": "bare C54-TiSi₂(001)", "note": "This four-layer slab takes a slight (2×1) distortion, which is calculated and not a measured one.", "work_function_eV": {"r²SCAN+rVV10": 3.84}}, "HfO₂": {"is": "amorphous HfO₂ with 6.7 OH per nm²", "note": "This is one patch of 1.2 nm² of one glass, whose sites differ from each other and from other patches'.", "slab's_band_edges_from_the_vacuum_eV": {"r²SCAN+rVV10": {"highest_filled": -5.69, "lowest_empty": -1.4}, "HSE06-D3(BJ)": {"highest_filled": -6.39, "lowest_empty": -1.07}}}}, "precursor_on_the_clean_surfaces": {"TiSi₂(001)": {"whole_molecule": {"held_by": "2 bonds between its N and the face's Ti and 2 bonds between its Hf and the face's Si", "shortest_distances_Å": {"its N to the face's Ti": 2.12, "its Hf to the face's Si": 2.86}, "its_most_stretched_bond": "Hf–N, by 15%", "bader_charge_of_the_bound_molecule_e": -0.24, "binding_energy_eV": {"r²SCAN+rVV10": -3.48, "rev-vdW-DF2": -3.19, "optB88-vdW": -3.33, "spread": "0.29 eV (8%)"}, "vibrations": "calculated", "desorption": {"log10_rate_constant_per_second": {"r²SCAN+rVV10": [-16.4, -8.7, -3.6], "rev-vdW-DF2": [-13.1, -6.0], "optB88-vdW": [-14.8, -7.4, -2.4]}}}, "fastest_reaction_by_r²SCAN+rVV10_at_250_C": {"equation": "Hf(NMe₂)₄ → C₈H₂₃HfN₄* + H*, by C–H scission", "doubts": ["Some of these results are doubtful; see the notes after them."], "sort": "scission of one of its C–H bonds", "lengths_at_its_top_Å": {"C–H, parting": 1.62}, "bader_charge_of_the_gas's_atoms_at_its_end_e": -1.29, "reaction_energy_eV": {"r²SCAN+rVV10": -2.76, "rev-vdW-DF2": -2.57, "optB88-vdW": -2.61, "spread": "0.19 eV (7%)"}, "vibrations": "calculated", "notes_on_the_results": {"doubts": ["By r²SCAN+rVV10 at 250 °C its H could return within a second, so its rate holds only if that H is carried off.", "Its reaction energy is that of a lower form of the product, to which no way was calculated."]}}, "other_reactions": [{"equation": "Hf(NMe₂)₄ → Hf(NMe₂)₃* + NMe₂*", "doubts": ["Some of these results are doubtful; see the notes after them."], "r²SCAN+rVV10": {"reaction_energy_eV": -3.54}, "notes_on_the_results": {"doubts": ["At 250 °C its product mostly falls back.", "Its reaction energy is that of a lower form of the product, to which no way was calculated."]}}]}, "HfO₂": {"cell": "1.19 nm², 105 atoms before the gas, 1×1 k-points and 540 eV", "doubts": ["Some of these results are doubtful; see the notes after them."], "whole_molecule": {"held_by": "1 bond between its Hf and the face's O, 1 bond between its N and the face's Hf and 1 hydrogen bond between its N and the face's H", "shortest_distances_Å": {"its Hf to the face's O": 2.13, "its N to the face's Hf": 2.33, "its N to the face's H": 1.88}, "its_most_stretched_bond": "Hf–N, by 11%", "bader_charge_of_the_bound_molecule_e": 0.07, "binding_energy_eV": {"r²SCAN+rVV10": -2.19, "rev-vdW-DF2": -1.83, "optB88-vdW": -2.14, "HSE06-D3(BJ)": -2.18, "ωB97M-V": -2.24, "spread": "0.41 eV (19%)"}, "vibrations": "calculated", "desorption": {"log10_rate_constant_per_second": {"r²SCAN+rVV10": [-2.5, 2.2, 5.5], "rev-vdW-DF2": [5.7, 8.3], "optB88-vdW": [-1.9, 2.7, 5.9], "HSE06-D3(BJ)": [-2.4, 2.3, 5.5], "ωB97M-V": [-3.2, 5.0]}}}, "fastest_reaction_by_r²SCAN+rVV10_at_250_C": {"equation": "O–H* + Hf(NMe₂)₄ → O–Hf(NMe₂)₃* + HNMe₂", "doubts": ["Some of these results are doubtful; see the notes after them."], "sort": "exchange of its NMe₂ with the face's O–H", "lengths_at_its_top_Å": {"O–H, parting": 1.1, "Hf–O, forming": 2.56}, "desorption_barrier_of_the_by_product_eV": {"r²SCAN+rVV10": 1.08, "rev-vdW-DF2": 0.94, "optB88-vdW": 1.08, "HSE06-D3(BJ)": 0.92, "ωB97M-V": 1.17, "spread": "0.25 eV (23%)"}, "vibrations": "calculated and estimated", "notes_on_the_results": {"doubts": ["Another proposed path, which might be lower, came to nothing in DFT."]}}, "other_reactions": [{"equation": "Hf(NMe₂)₄ → HfC₈H₂₄N₄(H)*, with what it took from the face in brackets", "no_result": "DFT followed it, but its top, its product or its rate was unsound, so its values are left out. As calculated it wasn't clearly faster than those that are given, though it might be."}, {"equation": "Hf(NMe₂)₄ → Hf(NMe₂)₃* + NMe₂*", "no_result": "DFT followed it, but its top, its product or its rate was unsound, so its values are left out. As calculated it wasn't clearly faster than those that are given, though it might be."}], "notes_on_the_results": {"doubts": ["The face has rearranged under the bound molecule, in that 1 of its Hf–O bonds parted. The binding includes that, and no barrier to it was searched for."]}}}, "inhibitor_on_the_clean_surfaces": {"TiSi₂(001)": {"doubts": ["Some of these results are doubtful; see the notes after them."], "whole_molecule": {"held_by": "1 bond between its N and the face's Ti", "shortest_distances_Å": {"its N to the face's Ti": 2.3}, "bader_charge_of_the_bound_molecule_e": -0.03, "binding_energy_eV": {"r²SCAN+rVV10": -1.75, "rev-vdW-DF2": -1.53, "optB88-vdW": -1.71, "spread": "0.22 eV (13%)"}, "vibrations": "calculated", "desorption": {"log10_prefactor_per_second_at_250_C": 17.8, "log10_rate_constant_per_second": {"r²SCAN+rVV10": [-1.8, 2.0, 4.5], "rev-vdW-DF2": [0.9, 4.1, 6.3], "optB88-vdW": [2.4, 4.8]}}}, "fastest_reaction_by_r²SCAN+rVV10_at_250_C": {"equation": "aniline → NHPh* + H*, by N–H scission, with further changes of bonds", "doubts": ["Some of these results are doubtful; see the notes after them."], "sort": "scission of its N–H bond", "lengths_at_its_top_Å": {"N–H, parting": 1.41}, "bader_charge_of_the_gas's_atoms_at_its_end_e": -1.35, "reaction_energy_eV": {"r²SCAN+rVV10": -1.74, "rev-vdW-DF2": -1.55, "optB88-vdW": -1.72, "spread": "0.19 eV (11%)"}, "vibrations": "calculated", "log10_prefactor_per_second_at_250_C": 12.6, "notes_on_the_results": {"doubts": ["By r²SCAN+rVV10 at 250 °C its H could return within a second, so its rate holds only if that H is carried off.", "Bonds other than its own changed too, and the energies include that."]}}, "other_reactions": [{"equation": "aniline → C₆H₆N* + H*, by C–H scission", "doubts": ["Some of these results are doubtful; see the notes after them."], "notes_on_the_results": {"doubts": ["Its reaction energy is that of a lower form of the product, to which no way was calculated."]}}], "notes_on_the_results": {"doubts": ["The face has rearranged under the bound molecule, in that 3 of its Si–Si and 2 of its Ti–Si bonds parted. The binding includes that, and no barrier to it was searched for."]}}, "HfO₂": {"cell": "1.19 nm², 105 atoms before the gas, 1×1 k-points and 540 eV", "whole_molecule": {"held_by": "1 bond between its N and the face's Hf and 1 hydrogen bond between its H and the face's O", "shortest_distances_Å": {"its N to the face's Hf": 2.45, "its H to the face's O": 1.93}, "bader_charge_of_the_bound_molecule_e": 0.05, "binding_energy_eV": {"r²SCAN+rVV10": -1.4, "rev-vdW-DF2": -1.18, "optB88-vdW": -1.42, "HSE06-D3(BJ)": -1.54}, "vibrations": "calculated", "desorption": {"log10_prefactor_per_second_at_250_C": 18.3, "log10_rate_constant_per_second": {"r²SCAN+rVV10": [3.1, 6.0, 8.0], "rev-vdW-DF2": [5.7, 8.1, 9.7], "optB88-vdW": [2.8, 5.8, 7.8], "HSE06-D3(BJ)": [1.4, 4.7, 6.9], "ωB97M-V": [1.9, 5.1, 7.2], "spread": [3.4, 2.8]}}}, "fastest_reaction_by_r²SCAN+rVV10_at_250_C": {"equation": "OH* + aniline → NHPh* + H₂O", "sort": "condensation of its N–H with the face's O–H group", "lengths_at_its_top_Å": {"N–H, parting": 1.44, "H–O, forming": 1.11, "Hf–N, forming": 2.28}, "reaction_energy_with_the_by_product_in_the_gas_eV": {"r²SCAN+rVV10": 0.28, "rev-vdW-DF2": 0.39, "optB88-vdW": 0.29, "HSE06-D3(BJ)": 0.1, "ωB97M-V": 0.25, "spread": "0.29 eV (104%)"}, "desorption_barrier_of_the_by_product_eV": {"r²SCAN+rVV10": 0.63, "rev-vdW-DF2": 0.58, "optB88-vdW": 0.65, "HSE06-D3(BJ)": 0.58, "ωB97M-V": 0.6, "spread": "0.07 eV (11%)"}, "vibrations": "calculated", "log10_prefactor_per_second_at_250_C": 13.2}, "other_reactions": [{"equation": "aniline → aniline*, which only swaps a proton with the face", "doubts": ["Some of these results are doubtful; see the notes after them."], "r²SCAN+rVV10": {"reaction_energy_eV": -1.37}, "notes_on_the_results": {"doubts": ["At 250 °C its product mostly falls back.", "Its saddle is very loose, or another motion's.", "Bonds other than its own changed too, and the energies include that.", "Its product is the whole molecule again, so its energy is no scission's, and its rate is only that of the swap."]}}]}}, "inhibitor_layers": {"TiSi₂(001)": {"form": "a layer of C₆H₆N and H from aniline, held by N–Ti bonds (aniline → C₆H₆N* + H*)", "molecules_in_the_cell": 7, "molecules_per_nm2": 4.5, "height_Å": 6.7, "bonds_to_the_face": {"N–Ti": {"for_each_molecule": 1.0, "mean_Å": 1.97}}, "share_of_the_face_hidden_from_above": 0.98, "widest_opening_from_above_Å": 0.5, "widest_opening_with_one_missing_Å": 1.4, "energy_of_adding_the_first_eV": {"r²SCAN+rVV10": -1.68, "rev-vdW-DF2": -1.62}, "loss_by_H₂O": {"equation": "C₆H₆N* + H₂O → aniline + OH*", "doubts": ["Some of these results are doubtful; see the notes after them."], "reaction_energy_with_the_by_product_in_the_gas_eV": {"r²SCAN+rVV10": 0.77, "rev-vdW-DF2": 0.78, "optB88-vdW": 0.99, "spread": "0.22 eV (29%)"}, "vibrations": "calculated", "log10_rate_per_molecule_per_second": {"r²SCAN+rVV10": [-2.1, -0.3, 0.7], "rev-vdW-DF2": [-2.1, -0.4, 0.5], "optB88-vdW": [-4.6, -2.4, -0.9], "spread": [2.5, 2.1, 1.6]}, "notes_on_the_results": {"doubts": ["Another proposed path, which might be lower, came to nothing in DFT.", "A stretch of its way has no located saddle, and a higher one may lie there.", "Its saddle is very loose, or another motion's.", "The layer is crowded, in that its weakest molecule gains 0.7 eV less than a lone one in r²SCAN+rVV10. Any one molecule's loss can relieve that, so a fast loss may only thin the layer."]}}}, "HfO₂": {"form": "a layer of C₆H₆N from aniline, held by N–Hf bonds, in place of some of the face's OH (aniline + OH* → C₆H₆N* + H₂O)", "molecules_in_the_cell": 5, "molecules_per_nm2": 4.2, "height_Å": 4.2, "bonds_to_the_face": {"N–Hf": {"for_each_molecule": 1.6, "mean_Å": 2.26}}, "share_of_the_face_hidden_from_above": 0.95, "widest_opening_from_above_Å": 1.2, "widest_opening_with_one_missing_Å": 2.3, "face's_protons_left_in_the_cell": {"O–H": 3}, "energy_of_adding_the_first_eV": {"r²SCAN+rVV10": 0.23, "rev-vdW-DF2": 0.34, "optB88-vdW": 0.24, "HSE06-D3(BJ)": 0.04, "ωB97M-V": 0.19, "spread": "0.30 eV (130%)"}, "loss_by_heat": {"equation": "C₆H₆N* + H* → aniline", "doubts": ["Some of these results are doubtful; see the notes after them."], "reaction_energy_with_the_by_product_in_the_gas_eV": {"r²SCAN+rVV10": 1.11, "rev-vdW-DF2": 0.84, "optB88-vdW": 1.06, "HSE06-D3(BJ)": 1.26, "ωB97M-V": 1.13, "spread": "0.42 eV (38%)"}, "vibrations": "calculated and estimated", "log10_rate_per_molecule_per_second": {"r²SCAN+rVV10": [4.8, 6.9], "rev-vdW-DF2": [6.7, 8.0], "optB88-vdW": [0.9, 4.2, 6.4], "HSE06-D3(BJ)": [0.2, 3.6, 5.9], "ωB97M-V": [0.3, 3.7, 6.0]}, "notes_on_the_results": {"doubts": ["A stretch of its way has no located saddle, and a higher one may lie there.", "Its top has no imaginary vibration among the atoms that were moved, so it's very flat, or needs more of the face to move.", "The layer is crowded, in that its weakest molecule gains 0.5 eV less than a lone one in r²SCAN+rVV10. Any one molecule's loss can relieve that, so a fast loss may only thin the layer."]}}, "loss_by_H₂O": {"equation": "C₆H₆N* + H₂O → aniline + OH*", "doubts": ["Some of these results are doubtful; see the notes after them."], "reaction_energy_with_the_by_product_in_the_gas_eV": {"r²SCAN+rVV10": -0.2, "rev-vdW-DF2": -0.23, "optB88-vdW": -0.03, "HSE06-D3(BJ)": 0.04, "ωB97M-V": -0.04, "spread": "0.27 eV (135%)"}, "vibrations": "calculated", "log10_rate_per_molecule_per_second": {"r²SCAN+rVV10": [4.2, 4.4, 4.0], "rev-vdW-DF2": [3.8, 3.4, 3.1], "optB88-vdW": [4.4, 4.0, 3.7], "HSE06-D3(BJ)": [3.1, 2.9, 2.7], "ωB97M-V": [3.3, 3.4, 3.1]}, "notes_on_the_results": {"doubts": ["A stretch of its way has no located saddle, and a higher one may lie there.", "One of its bonds parts where no saddle was located, so its saddle is that of another stage.", "The layer is crowded, in that its weakest molecule gains 0.5 eV less than a lone one in r²SCAN+rVV10. Any one molecule's loss can relieve that, so a fast loss may only thin the layer."]}}, "notes_on_the_results": {"doubts": ["At 200 °C, with the inhibitor at 100 Pa and what it gives off at 0.1 Pa, this layer's free energy is about 1.2 eV a cell above that of the clean face, by r²SCAN+rVV10 and a lone molecule's thermal terms. So it would fill only with more of the inhibitor, or less of that gas."]}}}, "precursor_on_a_full_layer": {"TiSi₂(001)": {"whole_molecule": {"held_by": "no bond or hydrogen bond, going by distances", "shortest_distances_Å": {"its Hf to an inhibitor's H": 3.19}, "height_of_its_Hf_above_the_undisturbed_layer's_highest_heavy_atom_Å": 3.6, "bader_charge_of_the_bound_molecule_e": 0.0, "binding_energy_eV": {"r²SCAN+rVV10": -0.65, "rev-vdW-DF2": -0.54, "optB88-vdW": -0.83, "spread": "0.29 eV (45%)"}, "vibrations": "estimated", "desorption": {"log10_rate_constant_per_second": {"r²SCAN+rVV10": [12.7, "at once", "at once"], "rev-vdW-DF2": ["at once", "at once", "at once"], "optB88-vdW": [10.5, 12.2, "at once"]}}}, "fastest_reaction_by_r²SCAN+rVV10_at_250_C": {"equation": "Hf(NMe₂)₄ → C₈H₂₃HfN₄* + H*, by C–H scission", "doubts": ["Its way in between the inhibitors wasn't followed all the way from the gas, and may have a higher point.", "Some of these results are doubtful; see the notes after them."], "sort": "scission of one of its C–H bonds", "lengths_at_its_top_Å": {"C–H, parting": 1.85}, "reaction_energy_eV": {"r²SCAN+rVV10": 1.06, "rev-vdW-DF2": 1.29, "optB88-vdW": 1.0, "spread": "0.29 eV (27%)"}, "vibrations": "estimated", "log10_prefactor_per_second_at_250_C": 10.2, "notes_on_the_results": {"doubts": ["By r²SCAN+rVV10 at 250 °C its H could return within a second, so its rate holds only if that H is carried off.", "The search moved inhibitors by up to 1.7 Å across the face, and the energies include that. No barrier to those moves was calculated, so the layer may block more than this shows.", "Other bonds changed too, or an inhibitor was pushed up, and the energies include that."]}}}}, "precursor_on_a_layer_with_one_molecule_missing": {"TiSi₂(001)": {"whole_molecule": {"held_by": "no bond or hydrogen bond, going by distances", "shortest_distances_Å": {"its C to an inhibitor's H": 2.51}, "height_of_its_Hf_above_the_undisturbed_layer's_highest_heavy_atom_Å": 1.4, "bader_charge_of_the_bound_molecule_e": -0.01, "binding_energy_eV": {"r²SCAN+rVV10": -0.91, "rev-vdW-DF2": -0.79, "optB88-vdW": -1.2, "spread": "0.41 eV (45%)"}, "vibrations": "estimated", "desorption": {"log10_prefactor_per_second_at_250_C": 19.1, "log10_rate_constant_per_second": {"r²SCAN+rVV10": [9.6, 11.5, 12.7], "rev-vdW-DF2": [11.0, 12.6, "at once"], "optB88-vdW": [6.2, 8.7, 10.3], "spread": [4.8, 3.9, null]}}}, "fastest_reaction_by_r²SCAN+rVV10_at_250_C": {"equation": "[C₆H₅N]H* + Hf(NMe₂)₄ → [C₆H₅N]Hf(NMe₂)₃* + HNMe₂, where the inhibitor's group is in square brackets", "doubts": ["Some of these results are doubtful; see the notes after them."], "sort": "an attack at the inhibitor's own N–H", "lengths_at_its_top_Å": {"N–H, parting": 1.27, "H–N, forming": 1.32, "Hf–N, forming": 3.76}, "desorption_barrier_of_the_by_product_eV": {"r²SCAN+rVV10": 0.28, "rev-vdW-DF2": 0.17, "optB88-vdW": 0.3, "spread": "0.13 eV (46%)"}, "vibrations": "estimated", "log10_prefactor_per_second_at_250_C": 10.1, "notes_on_the_results": {"doubts": ["Other bonds changed too, or an inhibitor was pushed up, and the energies include that."]}}, "other_reactions": [{"equation": "Hf(NMe₂)₄ → Hf(NMe₂)₃* + NMe₂*", "doubts": ["Some of these results are doubtful; see the notes after them."], "r²SCAN+rVV10": {"reaction_energy_eV": -0.17}, "notes_on_the_results": {"doubts": ["At 250 °C its product mostly falls back.", "Other bonds changed too, or an inhibitor was pushed up, and the energies include that."]}}, {"equation": "Hf(NMe₂)₄ → C₈H₂₃HfN₄* + H*, by C–H scission", "doubts": ["Some of these results are doubtful; see the notes after them."], "r²SCAN+rVV10": {"reaction_energy_eV": 0.6}, "notes_on_the_results": {"doubts": ["The search moved inhibitors by up to 1.5 Å across the face, and the energies include that. No barrier to those moves was calculated, so the layer may block more than this shows.", "Other bonds changed too, or an inhibitor was pushed up, and the energies include that."]}}]}}, "comparison": {"about": "These are calculated steps on ideal slabs, and no forecast of whether or where a film grows, even where the methods agree. A rule that we built on such steps called 22 of 50 published cases of selective deposition rightly (44%), where always saying “no selectivity” gets 25. What follows comes from the same states as the rates above. The precursor's uptake is how often an empty site gains it for at least a second. Where the bound molecule stays that long, every collision is assumed to count, less any that a calculated saddle before that state turns back. Otherwise it's the collisions times the chance of its likeliest reaction that leaves its central atom there. It has a range where a product can fall back or carry that atom off, or where the whole molecule, if it ignored its neighbours, would fill most sites but leaves within a second, as the further step that uses that state up takes a second or no time. Where r²SCAN+rVV10 has a by-product leave within that second, its calculated exit is the further step, and gives no range. By our own criterion the inhibitor stays where a lone molecule takes the layer's form within 100 s at 100 Pa, and then can't return to the gas within a second. A form that loses an H to a metal, or an acidic one to a bare metallic nitride's N or a metal's adsorbed O (whose hop to the metal is assumed), stays instead unless it's over 0.2 eV uphill in free energy, with that H adsorbed or gone as H₂ at 0.1 Pa, and always where we lack the H's energy. The layer is then taken to be complete, unless heat removes one of its molecules, or takes one over the top of a scission on a metal (other than a β hydrogen's), within a second, which may only thin it, and the precursor then has no rate. Nor has it where a form that wouldn't last crosses such a top, or loses one of two fragments other than H, sooner than it returns to the gas. Otherwise, where no form stays the surface is taken to be clean, though a few molecules may still break there, and where only another form does, whose layer wasn't calculated, the precursor has no rate. A layer is full by our own cut-off on what a further molecule gains, and a missing molecule's site is as it was before the inhibitor came. Further bonds, cross-links and reactions of a molecule's leftover ligands are left out, and only a few sorts of loss were searched. A form that has given off a by-product is assumed not to return, though on a hydroxylated oxide it might, by taking a neighbouring OH's proton.", "the_inhibitor's_fate": {"TiSi₂(001)": {"note": "These leave out its decomposition, which has no calculated rate.", "r²SCAN+rVV10": ["stays unless it decomposes", "stays but may not fill its layer", "stays but may not fill its layer"], "rev-vdW-DF2": ["stays but may not fill its layer", "stays but may not fill its layer", "stays but may not fill its layer"], "optB88-vdW": ["stays unless it decomposes", "stays but may not fill its layer", "stays but may not fill its layer"]}, "HfO₂": {"r²SCAN+rVV10": ["thins or decomposes", "thins or decomposes", "thins or decomposes"], "rev-vdW-DF2": ["thins or decomposes", "thins or decomposes", "thins or decomposes"], "optB88-vdW": ["thins or decomposes", "thins or decomposes", "thins or decomposes"], "HSE06-D3(BJ)": ["thins or decomposes", "thins or decomposes", "thins or decomposes"], "ωB97M-V": ["reacts too slowly to stay", "thins or decomposes", "thins or decomposes"]}}, "log10_of_the_precursor's_uptake_on_TiSi₂(001)_over_that_on_HfO₂": {"without the inhibitor": {"r²SCAN+rVV10": [0.0, 0.0, 0.0], "rev-vdW-DF2": [0.0, 0.0, 0.2], "optB88-vdW": [0.0, 0.0, 0.0], "spread": [0.0, 0.0, 0.2]}}, "at_250_C": {"the inhibitor": "By r²SCAN+rVV10, on TiSi₂(001) the inhibitor stays but may not fill its layer, and on HfO₂ it thins or decomposes. On TiSi₂(001) the layer's form lasts only if the H that it loses is carried off. On TiSi₂(001) H₂O removes a better-held molecule of the layer in very roughly 10^0 s (C₆H₆N* + H₂O → aniline + OH*, +0.8 eV), which may only thin it, as it's crowded. What that leaves can differ from the calculated gap. On TiSi₂(001) the full layer's free energy is about 0.4 eV a cell above that of 6 of its 7 molecules, so it may not fill. On TiSi₂(001) no rate is given for the layer's loss by heat. On HfO₂ heat removes a better-held molecule of the layer in very roughly 10^-5 s (C₆H₆N* + H* → aniline, +1.1 eV). What that leaves can differ from the calculated gap. On HfO₂ H₂O removes a better-held molecule of the layer in very roughly 10^-4 s (C₆H₆N* + H₂O → aniline + OH*, -0.2 eV). What that leaves can differ from the calculated gap.", "without the inhibitor": "By r²SCAN+rVV10, on TiSi₂(001) the precursor binds by 3.5 eV and stays, and is assumed to be taken up at every collision, which is an upper limit, as any barrier on its way in is left out. On HfO₂ the precursor is taken up by reacting (O–H* + Hf(NMe₂)₄ → O–Hf(NMe₂)₃* + HNMe₂), at about 10^4 s⁻¹. Its calculated uptake is within tenfold on the two by all 3 methods. It's over 1 s⁻¹ on both by all 3 methods."}}, "run_times": {"about": "Measured hours of all the calculations that this pair draws on, most of which other records share. A card is a GPU.", "programs": ["dft", "dft", "PET-MAD-S 1.6.0", "simple-dftd3 1.7"], "r²SCAN+rVV10": {"core_hours": 2197.62}, "rev-vdW-DF2": {"core_hours": 180.92}, "optB88-vdW": {"core_hours": 171.68}, "HSE06-D3(BJ)": {"core_hours": 34.07, "card_hours": 0.3}, "ωB97M-V": {"core_hours": 98.83, "card_hours": 0.68}, "searches, and other runs": {"core_hours": 812.29, "card_hours": 0.42}}}